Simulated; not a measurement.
{"formula": "Zn2Si2SbAs3", "space_group": "C2", "property": "point defect", "of": {"defect": "O on Sb's site"}, "method": {"name": "HSE06 supercell at one k-point, with the atoms held where r²SCAN left them after a search in PBEsol, and corrected for its size", "program": "VASP 6.6.1, with our DFT code for the band gap and the permittivities, and pydefect 0.10.1 for the correction"}, "notes": ["Charges from +1 to −1 were calculated, in a supercell of 48 atoms whose images lie 10.6 Å apart. There, at one mean-value k-point, away from Γ, VASP relaxed eleven defect structures with PBEsol, and then, with r²SCAN, the best at each charge that the defect held. A relaxation stops, often at its first step in the second functional, once it is predicted to gain under 4 meV more in the first or 8 meV in the second, and that gain is counted. One that runs out of steps may have up to 50 meV left. The size correction (after Kumagai and Oba) uses a static permittivity of 13.1 to 13.9 by axis.", "Only the nearest neighbours are listed, so longer bonds may be left out."], "caution": "The crystal's structure or ground state is in some doubt; see the notes after the results.", "values": {"host_band_gap_eV": 1.38, "stable_charges": [1, -1], "transition_levels": [{"charges": "+1/-1", "above_valence_band_eV": 0.98, "below_conduction_band_eV": 0.4}]}, "structure": {"cell": {"a": 12.498, "b": 5.71, "c": 5.738, "beta": 116.67}, "sites": [["Zn", "4c", 0.1306, 0, 0.8673], ["Si", "4c", 0.1291, 0.5255, 0.3906], ["Sb", "2a", 0, 0.2702, 0], ["As", "2b", 0, 0.755, 0.5], ["As", "4c", 0.2499, 0.2658, 0.7359]], "relaxed_in": "r²SCAN", "starting_structure": "a calculated one, made by putting other elements into a structure from the Materials Project or the Crystallography Open Database and relaxing it with the learned potential PET-OMat"}, "ground_state": {"method": "r²SCAN", "program": "our DFT code", "energy_above_hull_meV_per_atom": 32, "magnetic_order": "none"}, "notes_on_the_results": {"notes": ["VASP then ran HSE06 on three of the defect's structures and on the perfect cell, with the atoms held. Those are the states that were stable in r²SCAN or might become so, and the hybrid hasn't tested any other charge. The valence-band top is the perfect cell's highest level, moved by r²SCAN's step from its k-point to the true top, and the gap of 1.4 eV is HSE06's by our DFT code. These values leave out spin–orbit coupling, which narrows the ground state's gap by 0.09 eV.", "As the Fermi level rises through the gap, the defect's charge goes from +1 to −1. (+1/−1) lies 0.98 eV above the valence-band top and 0.40 eV below the conduction-band bottom. It takes more than one electron at once (negative U), and there the charge 0 lies 0.33 eV higher.", "Counting from the valence-band top, the study from r²SCAN's energies, in the same gap, has (+1/−1) at 0.89 eV.", "At a charge of +1, it has 2 Si at 1.71 Å, where Sb had 2 Si at 2.55 Å and 2 Zn at 2.60 Å (of which 2 Zn are now 3.57 to 3.65 Å away), and lies 1.0 Å off the site. At a charge of −1, it has 1 Si at 1.65 Å and 2 Zn at 2.13 Å, where Sb had 2 Si at 2.55 Å and 2 Zn at 2.60 Å (of which 1 Si is now 3.06 Å away), and lies 0.9 Å off the site, and one Zn atom has moved 0.7 Å towards the defect's site.", "The remaining notes are on the crystal's structure and ground state.", "Without spin–orbit coupling, a narrow gap in r²SCAN of a compound of Sb, Te, Hg or Tl can be too wide as well as too narrow."], "on_the_method": {"known_error": "Twenty donors' levels were 0.13 eV from measured ones on average, but the eight deeper than 0.1 eV were 0.3 off and the worst 1.2."}}, "run_times": {"this_property": ["Our DFT code, r²SCAN single point (8 atoms, 48 k-points): 6 s on 4 vCPUs (AMD EPYC 9R45).", "Our DFT code, HSE06 single point with band energies (8 atoms, 75 k-points, bands at 2 k-points): 1.7 min on 16 vCPUs (AMD EPYC).", "Our DFT code, r²SCAN single point with band energies (8 atoms, 5×5×5 k-mesh, bands at 4 k-points): 13 s on 4 vCPUs (Intel Xeon 6975P-C).", "Our DFT code, r²SCAN DFPT Γ-point phonons, permittivity and Born charges with their ground state (8 atoms, 128 k-points, 432-point k-mesh for the density and further k-points of its own for the field's response): 4.8 min on 16 vCPUs (AMD EPYC).", "pydefect, finite-size charge corrections, 12 runs: 2 to 4 s each on 4 vCPUs (AMD EPYC), summing to 35 s.", "Its runs, timed or not, include those on the perfect crystal, and the semilocal search for the defect's structures."]}}